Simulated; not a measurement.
{"formula": "LaS2", "space_group": "Pnma", "property": "large polarons", "method": {"name": "r²SCAN, by Fröhlich's model and Feynman's solution of it, from the band masses, the Born charges and the vibrations at Γ", "program": "dft", "known_error": "In our tests on six simple semiconductors and halides, the electrons' coupling lay within 20% of the value that follows from measurements in five (listed by Devreese, arXiv:cond-mat/0004497) and was half of it in CuCl (whose measured phonon we took from memory), and holes, edges of d or f bands and compounds of Pb, Bi or Po weren't tested."}, "notes": ["Masses are in electron masses, at the polar phonons' energy from each band edge, and α is the Fröhlich coupling. The model leaves out short-range forces, which can trap a carrier whatever its α.", "Here k is in the reciprocal vectors of the cell that is given."], "caution": "Some of these results are doubtful; see the notes after them.", "structure": {"cell": {"a": 8.183, "b": 16.423, "c": 4.165}, "sites": [["La", "8d", 0.13, 0.1117, 0.216], ["S", "4c", 0.0995, 0.25, 0.6592], ["S", "4c", 0.3939, 0.25, 0.143], ["S", "8d", 0.1255, 0.5672, 0.2378]], "relaxed_in": "r²SCAN", "starting_structure": "a measured one from the Crystallography Open Database"}, "values": {"electron_frohlich_coupling": 1.11, "electron_polaron_binding_meV": 36, "electron_polaron_mass_m_e": 0.54, "hole_frohlich_coupling": null, "hole_polaron_binding_meV": null, "hole_polaron_mass_m_e": null, "mean_longitudinal_polar_phonon_meV": 32}, "ground_state": {"method": "r²SCAN", "program": "dft", "energy_above_hull_meV_per_atom": 0, "magnetic_order": "none"}, "notes_on_the_results": {"notes": ["ε∞ is 7.47 and ε₀ is 18.3, and 1/ε∞ − 1/ε₀, as a mean over directions, is 0.0793. The longitudinal polar modes that screen most lie between 25 and 37 meV.", "Electrons, at Γ: the conductivity mass is 0.44, and α uses ⟨√m⟩² = 0.44. Summed over the polar modes, α is 1.11, and with a mean phonon of 32 meV the length √(ħ/2mω) is 16.5 Å. The polaron is bound by 35.6 meV, and its mass is 0.54.", "Holes, at a point near k = (0.4, 0, 0.47): by our interpolation, one of their bands is flat, or curves the other way, in some direction, so no mass is given, and the model isn't applied.", "Each band within 0.12 eV of an edge is calculated out to 0.4 Å⁻¹ from it, and interpolated smoothly between the calculated directions. The conductivity mass is from the carriers' mean squared speed in those bands, by Boltzmann's weights. Their kT is set to two fifths of the phonons' energy, so that a parabolic band's current would be carried at that energy.", "For the coupling and the range of masses, a band is taken as a parabola in each direction, which understates α and the polaron's mass where it flattens further out. Where it doesn't reach the phonons' energy, the parabola is fitted where it comes nearest to that, and is rough. In the coupling, a split-off band counts by its Boltzmann factor at 300 K, or is left out if it's over 0.04 eV away and flat in some direction. A polaron's mass is the conductivity mass times the factor that Feynman's whole solution gives for the ellipsoid that best fits its band.", "With so narrow a calculated gap, ε∞ and a light band's mass can be far off, and the polarons' values with them.", "The remaining notes are on the crystal's structure and ground state.", "At its size, the gap in r²SCAN is typically 20 to 40% too narrow, by our tests, and can be under half the real one."]}, "run_times": {"this_property": ["r²SCAN DFPT Γ-point phonons, permittivity and Born charges with their ground state (24 atoms, 40 k-points, further k-points of its own for the field's response): 2.1 min on 16 vCPUs (AMD EPYC).", "r²SCAN single point with band energies, 2 runs (24 atoms, 40 k-points): 29 s (bands at 56 k-points) and 64 s (bands at 197 k-points) on 16 vCPUs (AMD EPYC).", "r²SCAN single point with band energies (24 atoms, 40 k-points, bands at 1 k-point): 24 s on 4 vCPUs (AMD EPYC).", "r²SCAN single point with band energies (24 atoms, 40 k-points, bands at 197 k-points): 68 s on 16 vCPUs (Intel Xeon).", "Together these used 78 vCPU-minutes."]}}